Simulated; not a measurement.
{"formula": "Mg2ZnO3", "space_group": "Cc", "property": "lattice thermal conductivity", "of": {"temperature_K": 600}, "method": {"name": "the phonons' Boltzmann equation with three-phonon, four-phonon and isotope scattering, and wave-like tunnelling between branches, on forces from r²SCAN", "program": "The DFT code, phono3py 4.13 and FourPhonon 1.3, with our own scripts for the force constants", "known_error": "In our test of r²SCAN near 300 K on 44 crystals that are bonded in three dimensions, it lay typically 13% above single crystals' measured values and 50% above polycrystals', and one in ten was off by a factor of 2."}, "notes": ["Mg and Zn are ordered here on sites with like surroundings, over which a real sample may mix them at random. The conductivity is the ordered model's. Scattering by disorder is left out, so the disordered alloy's may be several times lower, above all where it mixes unlike masses.", "The conductivity is a mean over directions, for the perfect lattice as it is at 0 K, whether or not that survives to this temperature.", "The force constants were fitted to the forces in 142 randomly displaced supercells, with Born charges found by perturbation theory with r²SCAN.", "The strongest bonds set the cubic forces' share, which says little of a loosely held atom.", "The carriers' medians are weighted by the heat that each mode carries, and that of the free path needn't be the product of the other two. These medians follow whichever modes still carry the heat, so more scattering can raise them.", "Branches are counted from the lowest at each wavevector.", "The phonons' mesh has 810 wavevectors, and a listed mode's share of the heat is that of all its equivalent wavevectors together. The modes nearest Γ also stand for the longer waves that the mesh misses, so their shares, and those of the lowest frequencies, depend on the mesh.", "Tunnelling between branches is in the conductivity, and is left out of the shares of the heat and of the medians.", "This cell is nearly made up of copies of a smaller one, whose branches it folds together, so tunnelling's share isn't settled. In our test, on structures that a learned potential relaxed and with its forces, practically pure MgO, Si and AlN in cells of 16 to 64 atoms got 11 to 25% less conductivity than in their own cells, and up to 22% of it counted as tunnelling, against under 1%.", "An element's sites are numbered in the order in which the structure lists them.", "Wavevectors q are in the reciprocal axes of the conventional cell. After ≡ comes the shortest equivalent one.", "The remaining notes are on the crystal's structure and ground state.", "The gap in r²SCAN is typically 20 to 30% too narrow, by our tests."], "caution": "The crystal's structure or ground state is in some doubt; see the notes after the results.", "structure": {"cell": {"a": 5.581, "b": 9.655, "c": 5.591, "beta": 109.63}, "sites": [["Mg", "4a", 0, 0.0829, 0], ["Mg", "4a", 0.0025, 0.251, 0.5004], ["Zn", "4a", 0.0031, 0.416, 0.0025], ["O", "4a", 0.3751, 0.0837, 0.1251], ["O", "4a", 0.3763, 0.2515, 0.6271], ["O", "4a", 0.3798, 0.4159, 0.1264]], "relaxed_in": "r²SCAN", "starting_structure": "a calculated one from the Alexandria database"}, "values": {"conductivity_W_per_m_K": 12, "conductivity_by_axis_W_per_m_K": {"a": 13, "b": 11, "c": 14}, "principal_conductivities_W_per_m_K": [11, 12, 15], "isotopically_pure_conductivity_W_per_m_K": 13, "conductivity_in_100_nm_grains_W_per_m_K": 8.3, "conductivity_by_axis_within_one_100_nm_grain_W_per_m_K": {"a": 8.6, "b": 7.3, "c": 9.3}, "frequency_below_which_heat_is_carried_in_100_nm_grains_cm-1": {"50%": 101, "90%": 280}, "percent_of_heat_by_the_lowest_three_branches_in_100_nm_grains": 66, "lattice_thermal_diffusivity_mm2_per_s": 3.9, "isochoric_heat_capacity_MJ_per_m3_K": 3.24, "heat_carriers": {"median_free_path_nm": 45, "median_speed_km_per_s": 4.0, "median_lifetime_ps": 9.8, "percent_of_heat_capacity_that_carries_half_the_heat": 1.0}, "frequency_below_which_heat_is_carried_cm-1": {"50%": 83, "90%": 244}, "percent_of_heat_by_frequency_cm-1": {"0 to 50": 18, "50 to 100": 45, "100 to 150": 17, "150 to 200": 5, "200 to 250": 5, "250 to 300": 4, "300 to 350": 1, "over 350": 4}, "percent_of_heat_by_branch": {"1": 28, "2": 29, "3": 20, "4": 2, "5": 2, "6": 1, "7 to 36": 18}, "modes_that_carry_the_most_heat": [{"branch": 3, "at": "q = (0, 1/5, 0)", "equivalent_wavevectors": 2, "frequency_cm-1": 50, "speed_km_per_s": 7.2, "lifetime_ps": 42, "percent_of_heat": 2.5}, {"branch": 2, "at": "q = (1/9, 0, −1/9)", "equivalent_wavevectors": 2, "frequency_cm-1": 37, "speed_km_per_s": 4.5, "lifetime_ps": 98, "percent_of_heat": 2.2}, {"branch": 3, "at": "q = (1/9, 1/5, 0)", "equivalent_wavevectors": 4, "frequency_cm-1": 70, "speed_km_per_s": 7.1, "lifetime_ps": 19, "percent_of_heat": 1.8}, {"branch": 1, "at": "q = (1/9, 0, −1/9)", "equivalent_wavevectors": 2, "frequency_cm-1": 34, "speed_km_per_s": 4.2, "lifetime_ps": 92, "percent_of_heat": 1.8}, {"branch": 3, "at": "q = (0, 1/5, 1/9)", "equivalent_wavevectors": 4, "frequency_cm-1": 69, "speed_km_per_s": 6.9, "lifetime_ps": 20, "percent_of_heat": 1.8}, {"branch": 2, "at": "q = (1/9, 1/5, 0)", "equivalent_wavevectors": 4, "frequency_cm-1": 44, "speed_km_per_s": 5.1, "lifetime_ps": 32, "percent_of_heat": 1.5}, {"branch": 3, "at": "q = (1/9, 0, 0)", "equivalent_wavevectors": 2, "frequency_cm-1": 57, "speed_km_per_s": 8.0, "lifetime_ps": 20, "percent_of_heat": 1.4}, {"branch": 2, "at": "q = (1/9, 1/5, −1/9)", "equivalent_wavevectors": 4, "frequency_cm-1": 39, "speed_km_per_s": 4.2, "lifetime_ps": 42, "percent_of_heat": 1.4}], "heat_capacity_weighted_anharmonic_linewidth_percent_of_frequency": 1.7, "cubic_forces_at_classical_thermal_displacements_percent_of_harmonic": 28, "four_phonon_percent_of_heat_carrying_phonons_scattering": 9, "tunnelling_percent_of_conductivity": null}, "ground_state": {"method": "r²SCAN", "program": "dft", "energy_above_hull_meV_per_atom": 94, "magnetic_order": "none"}, "notes_on_the_results": {"notes": ["The direction of the lowest principal value lies along b.", "The conductivity would be 11% higher without four-phonon scattering, and 1% lower in the relaxation-time approximation.", "Our own correction for the longest sound waves, which phono3py's mesh samples poorly, gives 11% of the conductivity.", "The grains' walls are taken to scatter every phonon. The conductivity in grains includes 0.54 W/(m K) of tunnelling, which was calculated again with the walls' scattering added to the modes' widths. The values by axis within one grain include tunnelling.", "Tunnelling isn't calculated again for the mean values without four-phonon scattering and with one isotope of each element, but is held at 0.55 W/(m K).", "By the fitted force constants, the lowest optical mode at Γ is 119 cm⁻¹, moving the atoms mostly along b, with 61% of its kinetic energy on Zn, 20% on O and 19% on Mg; and the lowest mode of the waves that double the cell, at the zone-boundary point q = (1, 0, 0) ≡ (0, 1, 0), is 82 cm⁻¹, with 63% of its kinetic energy on Zn, 22% on O (12% on O1) and 15% on Mg (15% on Mg1). A mode can be low because its atoms are heavy, so these shares needn't show which atom is held most loosely.", "A separate calculation of its harmonic spectrum, by frozen waves, found no imaginary mode at its own wavevectors.", "The remaining notes are on the crystal's structure and ground state.", "Another structure of this formula, one from the Materials Project in space group P-3m1, lies 60 meV per atom below the crystal."]}, "run_times": {"this_property": ["Drawing of randomly displaced supercells: 2 s on 4 vCPUs (AMD EPYC).", "r²SCAN single point, 36 runs: from 6 s (60 atoms, 2×2×2 k-mesh) to 13 s (48 atoms, 12 k-points) on 16 vCPUs (AMD EPYC), summing to 5.8 min.", "r²SCAN single point, 110 runs: from 9 s (36 atoms, 2×2×2 k-mesh) to 25 s (60 atoms, 6 k-points) on 4 vCPUs (AMD EPYC), summing to 32 min.", "r²SCAN DFPT permittivity and Born charges with their ground state (12 atoms, 4×4×4 k-mesh, further k-points of its own for the field's response): 18 s on 16 vCPUs (AMD EPYC).", "phono3py and FourPhonon, phonon Boltzmann transport with three-phonon scattering and randomly sampled four-phonon processes, after a fit of force constants to given forces (12 atoms, 810 three-phonon q-points): 7.5 min on 16 vCPUs (Intel Xeon).", "Together these used 5.8 vCPU-hours."]}}